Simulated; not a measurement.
{"formula": "Ti2Ni2GaSb", "space_group": "I-42d", "property": "point defect", "of": {"defect": "Ti vacancy"}, "method": {"name": "r²SCAN supercell at one k-point, searched from several starting structures in PBEsol, corrected for its size, and set against HSE06's band edges", "program": "VASP 6.6.1, with our DFT code for the band edges and the permittivity, and pydefect 0.10.1 for the correction"}, "notes": ["Charges from +4 to −4 were calculated, in a supercell of 60 atoms whose images lie 10.8 Å apart. There, at one mean-value k-point, away from Γ, VASP relaxed 24 defect structures with PBEsol, and then, with r²SCAN, the best at each charge that the defect held. A relaxation stops, often at its first step in the second functional, once it is predicted to gain under 4 meV more in the first or 8 meV in the second, and that gain is counted. One that runs out of steps may have up to 50 meV left. The size correction (after Kumagai and Oba) uses a static permittivity of 28 to 29 by axis.", "The remaining notes are on the crystal's structure and ground state.", "In an intermetallic compound, boride, carbide or silicide of a transition metal, the gap in r²SCAN can be too wide as well as too narrow."], "caution": "Some of these results are doubtful; see the notes after them.", "structure": {"cell": {"a": 5.783, "c": 11.537}, "sites": [["Ti", "8c", 0, 0, 0.2422], ["Ni", "8d", 0.2453, 0.25, 0.125], ["Ga", "4a", 0, 0, 0], ["Sb", "4b", 0, 0, 0.5]], "relaxed_in": "r²SCAN", "starting_structure": "a calculated one from the Open Quantum Materials Database"}, "values": {"host_band_gap_eV": 0.71, "stable_charges": [0, -1, -2, -3], "further_charges_may_be_stable": true, "transition_levels": [{"charges": "0/-1", "above_valence_band_eV": 0.39, "below_conduction_band_eV": 0.32}, {"charges": "-1/-2", "above_valence_band_eV": 0.54, "below_conduction_band_eV": 0.17}, {"charges": "-2/-3", "above_valence_band_eV": 0.61, "below_conduction_band_eV": 0.1}], "formation_energy_with_fermi_level_at_valence_band_top_eV": {"0": 3.03, "-1": 3.43, "-2": 3.97, "-3": 4.58, "-4": 5.33}, "formation_energy_with_fermi_level_in_mid_gap_eV": 3.03, "growth_for_these_energies": {"favours_the_defect": "most", "chemical_potentials_from_elements_at_0_K_eV": {"Ti": -1.09}, "in_equilibrium_with": ["solid Ni₂TiGa from the Materials Project", "solid Ti₃Ni₄Sb₄ from OQMD", "solid Ni₂Ga₃ from the Materials Project"]}, "opposite_growth": {"chemical_potentials_from_elements_at_0_K_eV": {"Ti": -0.26}, "in_equilibrium_with": ["solid Ti₅GaSb₂ from OQMD", "solid TiNi from the Materials Project", "solid Ti₂Ni₂Ga (structure by analogy)"], "adds_to_formation_energy_eV": 0.83}, "unpaired_electrons": {"0": 2, "-1": null, "-2": null, "-3": 1}, "capture_of_a_carrier": {"charge_before": -1, "captures": "hole", "zero_phonon_line_eV": 0.39, "relaxation_energy_eV": 0.07, "mean_phonon_energy_meV": null, "huang_rhys_factor": null, "classical_barrier_to_nonradiative_capture_eV": null, "emission_peak_if_radiative_eV": 0.33, "emission_width_at_300_K_eV": 0.14}}, "ground_state": {"method": "r²SCAN", "program": "our DFT code", "energy_above_hull_meV_per_atom": 0, "magnetic_order": "none"}, "notes_on_the_results": {"notes": ["Aligned by the mean electrostatic potential, HSE06's valence-band top lies 0.16 eV below r²SCAN's, and its conduction-band bottom 0.06 eV below r²SCAN's, whose gap is 0.61 eV with the supercell's settings. These values leave out spin–orbit coupling, which hardly changes the ground state's gap. Unless it is said below, a deep level stays put while those edges move, so its depth changes by that edge's shift.", "At a charge of 0, with two unpaired electrons and 40% of the atoms' spin on three Ni and one Ti, its 4 nearest Ni (at first 2.44 to 2.57 Å away) move by under 0.05 Å on average, its 3 nearest Ga (at first 2.79 to 2.89 Å away) move about 0.05 Å outwards, and its 2 nearest Sb (at first 2.89 Å away) move about 0.05 Å inwards. At a charge of −1, with three unpaired electrons and 53% of the atoms' spin on four Ni and four Ti, its 4 nearest Ni (at first 2.44 to 2.57 Å away) move about 0.05 Å outwards, its 3 nearest Ga (at first 2.79 to 2.89 Å away) move about 0.05 Å outwards, and its 2 nearest Sb (at first 2.89 Å away) move about 0.05 Å inwards. At a charge of +2, its 4 nearest Ni (at first 2.44 to 2.57 Å away) move about 0.1 Å inwards, its 3 nearest Ga (at first 2.79 to 2.89 Å away) move about 0.1 Å outwards, and its 2 nearest Sb (at first 2.89 Å away) move by under 0.05 Å on average. At a charge of −2, with two unpaired electrons and 48% of the atoms' spin on two Ni and four Ti, its 4 nearest Ni (at first 2.44 to 2.57 Å away) move about 0.1 Å outwards, its 3 nearest Ga (at first 2.79 to 2.89 Å away) move by under 0.05 Å on average, and its 2 nearest Sb (at first 2.89 Å away) move about 0.1 Å inwards. At a charge of −3, with one unpaired electron and 52% of the atoms' spin on two Ni and four Ti, its 4 nearest Ni (at first 2.44 to 2.57 Å away) move about 0.1 Å outwards, its 3 nearest Ga (at first 2.79 to 2.89 Å away) move about 0.05 Å inwards, and its 2 nearest Sb (at first 2.89 Å away) move about 0.15 Å inwards.", "At a charge of −1 the defect can capture a hole from the valence-band top, which frees 0.39 eV. The atoms then move, by 1.1 amu^½ Å in mass-weighted distance, and give 0.07 eV to phonons, so the emission peaks at 0.33 eV. They relax too little within the cell for the phonons' energy to be told from noise, but by a classical estimate the band is 0.14 eV wide at half its height at 300 K. As it came, that energy is 22 meV, for a Huang–Rhys factor of 3.1, which is only for information. The two states' parabolas cross 0.38 eV up, which is the classical barrier to capture without light. Any error in HSE06's gap passes into these energies. With so little relaxation the barrier can't be told from noise either. In our tests in GaN, this method's emission peaks were 0.15 to 0.9 eV too low.", "The spin isn't settled, since with one unpaired electron the charge of −1 lies only about 0.03 eV higher than with three; and with no unpaired electrons the charge of −2 lies only about 0.03 eV higher than with two. This method has missed carriers that trap themselves on low-spin Co in its oxides, so it may miss one on Ni here, and a level near a band edge may in truth be deeper. That near the conduction-band bottom, and at so high a charge, (−1/−2) and (−2/−3) may not lie in the gap at all, given the error of the correction for the cell's size.", "The charge +1 misses being stable by 0.29 eV. But its hole is taken to move with the valence-band top from r²SCAN to HSE06, which adds 0.32 eV, while those at +2 aren't, in much the same structure. So it may be stable, and its energy and levels aren't settled. Whether a charge more positive than 0 is stable isn't known, since that turns on an energy that this method can't give.", "These numbers aren't settled, and are only for information. With the Fermi level at the valence-band top, the formation energy came out at 3.39 eV at a charge of +4, 2.85 eV at +3, 2.47 eV at +2 and 3.04 eV at +1. Counted from the valence-band top, the runs put the level (+2/0) at 0.28 eV.", "The size correction reaches 1.6 eV, so the energy at a charge of −4 is less sure. The charges −1 and −2 are stable by 0.07 eV at most, which is within this method's error, so they may not all be stable. Each charge's spin was chosen at a k-point that splits degenerate levels, and in PBEsol unless another came close there, so a higher one may be the true one."], "on_the_method": {"known_error": "This sort of defect wasn't checked systematically, but donors' levels deeper than 0.1 eV were 0.4 eV from measured ones on average, and anion vacancies' 0.6 eV; formation energies were 0.5 eV off for Schottky and Frenkel pairs, nearly all in halides, and a like calculation of neutral oxygen vacancies was 0.8 eV off."}}, "run_times": {"this_property": ["Our DFT code, r²SCAN single point (12 atoms, 75 k-points): 10 s on 4 vCPUs (AMD EPYC).", "Our DFT code, HSE06 single point with band energies (12 atoms, 75 k-points, bands at 2 k-points): 1.9 min on 16 vCPUs (AMD EPYC).", "Our DFT code, r²SCAN single point with band energies (12 atoms, 5×5×5 k-mesh, bands at 4 k-points): 13 s on 4 vCPUs (AMD EPYC).", "Our DFT code, r²SCAN DFPT Γ-point phonons, permittivity and Born charges with their ground state (12 atoms, 200 k-points, further k-points of its own for the field's response): 89 s on 16 vCPUs (AMD EPYC).", "pydefect, finite-size charge corrections, 33 runs: 2 to 3 s each on 4 vCPUs (AMD EPYC), summing to 76 s.", "Its runs, timed or not, include those on the perfect crystal, and any on an element, but not those behind its hull of competing phases."]}}